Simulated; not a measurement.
{"material": "amorphous Al₆₃Hf₂₀Mg₁₁Si₆ oxynitride with 8% N", "family": "amorphous high-κ oxides", "design": {"base": "Al", "second": "Si", "second_percent": 6, "third": "Mg", "third_percent": 11, "fourth": "Hf", "fourth_percent": 20, "nitrogen": 8}, "nominal_atomic_percent": {"Al": 25.06, "Hf": 7.95, "Mg": 4.37, "N": 4.82, "O": 55.41, "Si": 2.39}, "method": "One cell of this glass, which learned potentials quenched from the melt and DFT then relaxed. One cell's values scatter about the glass's. Springs kept the hot anions from pairing. So fast a quench leaves more disorder than a real glass has, and the composition may really crystallise or unmix. VASP then calculated the cells in r²SCAN+rVV10 at one k-point, without spin. A cell counts as relaxed if no force is over 0.15 eV/Å. A learned potential proposes how the ions follow a strain or a field, and directions in which it slides are pinned. That can leave one cell's modulus a fifth too high. The moduli are Voigt's averages, an upper bound. Neighbours are counted within 1.32 times the cation's usual distance to its three nearest anions, and their means are over the cations. The mean bond length averages each kind of bond's median. The formation energy is from the elements' crystals and molecules, whose runs had their own cutoff and k-meshes, with no correction. The electrons' responses are plain r²SCAN's. The spectrum is of independent electrons on a finer mesh, with the empty bands raised by HSE06's shift. Tauc's line is fitted where α is 30,000 to 200,000 per cm, and no gap is given where it ends well below the cells' lowest transitions. The index is at 633 nm, from ε∞ in a finite field, with that spectrum's dispersion.", "check_against_measurements": {"summary": "Against measurements on dense films and bulk glasses of oxides and oxynitrides, this method's mean error, and its root-mean-square error in a change, were: density 1% low and 5% (45 cases); Young's modulus 18% low and 21% (29 cases); index 1% high and 3% (34 cases); dielectric constant κ 3% low and 37% (76 cases); Tauc gap 13% low and 23% (31 cases, and 1 with no value). Over amorphous materials of all sorts, they were 1% high and 2% for 50 bond lengths, and 1% high and 13% for 53 coordination numbers. No formation energy or thermal conductivity was compared.", "properties": {"density": {"bar": "met", "least_change_taken_as_resolved": "12%"}, "Young's modulus": {"bar": "missed, with an error in a change of 21% (23% among films), against a bar of 11% and 64% for predicting no change", "least_change_taken_as_resolved": "26%"}, "refractive index": {"bar": "missed, with an error in a change of 4.1% among films, against a bar of 3.5% and 19% for predicting no change", "least_change_taken_as_resolved": "7%"}, "dielectric constant κ": {"bar": "missed, with an error in a change of 37% (45% among films), against a bar of 15% and 90% for predicting no change", "least_change_taken_as_resolved": "57%"}, "Tauc gap": {"bar": "missed, with an error in a change of 23%, against a bar of 9% and 39% for predicting no change", "least_change_taken_as_resolved": "26%"}, "mean bond length": {"bar": "missed, with an error in a change of 2.7% among films, against a bar of 2% and 22% for predicting no change", "least_change_taken_as_resolved": "4%"}, "mean coordination number": {"bar": "missed, with an error in a change of 13% (15% among films), against a bar of 10% and 69% for predicting no change", "least_change_taken_as_resolved": "17%"}}}, "atoms_in_the_cell": {"Al": 25, "Hf": 8, "Mg": 4, "N": 5, "O": 56, "Si": 3}, "density_g_per_cm3": 4.954, "youngs_modulus_gpa": 166.441, "mean_coordination": 5.05, "mean_bond_length_angstrom": 1.932, "formation_energy_ev_per_atom": -3.126, "static_dielectric_constant": 12.668, "refractive_index": 1.84, "tauc_gap_ev": 5.013, "bulk_modulus_gpa": 116.724, "shear_modulus_gpa": 65.925, "electronic_dielectric_constant": 3.31, "hse06_gap_between_levels_at_gamma_ev": 4.968, "failures": [], "structure_from_the_learned_potential": {"cubic_cell_side_angstrom": 10.302, "positions_angstrom": {"Al": [[8.404, 2.953, 3.603], [9.93, 0.359, 9.757], [6.368, 8.909, 4.436], [4.731, 8.315, 8.463], [5.847, 1.404, 3.921], [0.622, 0.667, 3.22], [0.033, 5.57, 9.691], [8.037, 5.463, 1.35], [7.344, 9.315, 9.396], [2.227, 9.921, 5.776], [8.653, 2.962, 10.257], [1.828, 6.409, 1.831], [0.408, 3.795, 2.153], [0.595, 2.329, 5.369], [5.47, 3.869, 0.583], [3.453, 2.369, 5.63], [2.289, 9.47, 0.954], [4.949, 0.859, 9.948], [5.558, 4.113, 5.873], [5.2, 0.214, 6.896], [10.161, 8.077, 0.318], [3.132, 5.622, 9.466], [6.52, 2.884, 8.287], [9.311, 7.525, 6.464], [3.615, 9.388, 3.273]], "Hf": [[1.904, 4.45, 6.968], [3.771, 4.546, 3.542], [1.693, 8.046, 8.116], [8.824, 4.065, 6.784], [8.119, 0.369, 6.606], [7.409, 5.826, 4.178], [3.922, 7.097, 5.51], [4.999, 7.165, 1.044]], "Mg": [[7.892, 0.174, 1.665], [0.495, 6.008, 4.659], [3.298, 1.801, 2.127], [2.294, 0.619, 8.752]], "N": [[5.306, 5.466, 4.648], [6.414, 9.2, 7.536], [8.894, 9.123, 5.484], [10.14, 3.938, 0.325], [1.094, 9.48, 9.867]], "O": [[0.017, 4.74, 8.022], [6.817, 7.49, 5.41], [9.187, 7.162, 3.627], [3.361, 0.787, 0.365], [5.138, 2.708, 4.829], [6.678, 4.273, 7.224], [7.271, 4.058, 0.518], [2.582, 5.645, 5.128], [8.743, 0.012, 8.422], [1.81, 2.892, 1.362], [1.883, 2.412, 6.621], [3.554, 8.454, 6.979], [3.735, 0.639, 5.935], [9.243, 6.428, 0.609], [3.798, 8.691, 1.63], [7.417, 9.008, 3.088], [8.123, 7.259, 7.77], [4.597, 0.566, 3.096], [4.321, 0.006, 8.503], [2.669, 2.895, 4.079], [8.736, 9.134, 0.273], [2.097, 0.153, 2.476], [2.396, 3.832, 9.121], [2.652, 6.084, 7.83], [1.71, 5.78, 0.207], [5.373, 2.622, 9.615], [6.639, 6.277, 2.112], [4.843, 8.247, 4.02], [6.032, 8.042, 9.861], [8.677, 4.52, 2.746], [0.141, 7.222, 9.024], [8.261, 2.933, 8.559], [1.422, 9.859, 7.299], [7.592, 3.87, 4.893], [3.504, 7.573, 9.586], [1.096, 5.223, 2.902], [10.166, 2.418, 3.345], [3.947, 3.803, 6.648], [7.346, 1.699, 3.06], [9.04, 1.416, 0.636], [1.08, 0.693, 4.884], [3.527, 6.144, 2.298], [9.666, 9.868, 2.868], [9.18, 2.061, 6.021], [4.658, 3.416, 2.056], [4.712, 5.355, 10.283], [6.504, 0.26, 0.114], [0.798, 1.768, 9.302], [5.329, 6.821, 7.366], [6.297, 0.178, 5.204], [0.722, 7.283, 6.393], [2.572, 8.669, 4.574], [8.802, 5.895, 5.752], [6.34, 1.534, 7.234], [0.329, 4.117, 5.544], [1.15, 7.988, 1.638]], "Si": [[1.281, 3.089, 10.103], [6.722, 7.598, 7.074], [8.924, 8.76, 3.802]]}}, "structure_relaxed_by_dft": {"cubic_cell_side_angstrom": 10.289, "positions_angstrom": {"Al": [[8.402, 2.929, 3.628], [9.918, 0.358, 9.745], [6.343, 8.885, 4.417], [4.734, 8.315, 8.465], [5.834, 1.392, 3.932], [0.626, 0.661, 3.219], [0.035, 5.572, 9.673], [8.056, 5.444, 1.362], [7.334, 9.303, 9.387], [2.231, 9.897, 5.774], [8.639, 2.952, 10.24], [1.833, 6.399, 1.815], [0.366, 3.8, 2.158], [0.606, 2.334, 5.333], [5.465, 3.869, 0.584], [3.439, 2.366, 5.627], [2.292, 9.462, 0.945], [4.938, 0.87, 9.948], [5.547, 4.105, 5.857], [5.18, 0.201, 6.895], [10.153, 8.07, 0.319], [3.144, 5.611, 9.441], [6.502, 2.886, 8.266], [9.318, 7.506, 6.468], [3.6, 9.367, 3.264]], "Hf": [[1.886, 4.465, 6.944], [3.738, 4.537, 3.539], [1.713, 8.037, 8.128], [8.807, 4.061, 6.769], [8.099, 0.374, 6.594], [7.385, 5.827, 4.181], [3.914, 7.071, 5.514], [5.006, 7.156, 1.066]], "Mg": [[7.883, 0.169, 1.667], [0.492, 6.007, 4.636], [3.282, 1.805, 2.136], [2.292, 0.642, 8.741]], "N": [[5.28, 5.472, 4.642], [6.412, 9.189, 7.54], [8.89, 9.109, 5.486], [10.122, 3.942, 0.316], [1.093, 9.475, 9.858]], "O": [[0.008, 4.746, 8.004], [6.803, 7.482, 5.405], [9.181, 7.146, 3.623], [3.349, 0.803, 0.37], [5.118, 2.709, 4.809], [6.67, 4.275, 7.205], [7.267, 4.048, 0.533], [2.563, 5.631, 5.109], [8.726, 0.023, 8.409], [1.788, 2.892, 1.372], [1.864, 2.425, 6.614], [3.581, 8.473, 6.96], [3.726, 0.645, 5.936], [9.244, 6.425, 0.617], [3.802, 8.686, 1.616], [7.408, 8.986, 3.082], [8.12, 7.248, 7.768], [4.584, 0.559, 3.102], [4.317, 0.01, 8.507], [2.644, 2.874, 4.076], [8.726, 9.124, 0.271], [2.099, 0.141, 2.477], [2.393, 3.833, 9.104], [2.686, 6.084, 7.8], [1.715, 5.782, 0.186], [5.362, 2.627, 9.599], [6.653, 6.254, 2.121], [4.829, 8.216, 3.997], [6.031, 8.03, 9.862], [8.726, 4.477, 2.734], [0.14, 7.221, 9.005], [8.247, 2.928, 8.542], [1.435, 9.84, 7.301], [7.56, 3.88, 4.873], [3.491, 7.573, 9.569], [1.121, 5.207, 2.89], [10.162, 2.399, 3.355], [3.936, 3.802, 6.632], [7.336, 1.683, 3.074], [9.036, 1.414, 0.643], [1.087, 0.683, 4.883], [3.531, 6.14, 2.29], [9.653, 9.857, 2.867], [9.149, 2.063, 5.967], [4.635, 3.414, 2.049], [4.717, 5.359, 10.273], [6.494, 0.264, 0.118], [0.789, 1.775, 9.284], [5.322, 6.813, 7.367], [6.289, 0.157, 5.204], [0.743, 7.25, 6.39], [2.565, 8.645, 4.57], [8.784, 5.891, 5.747], [6.319, 1.538, 7.214], [0.315, 4.119, 5.519], [1.158, 7.977, 1.634]], "Si": [[1.277, 3.092, 10.093], [6.718, 7.586, 7.071], [8.918, 8.746, 3.803]]}}, "run_times": ["melt and quench on the learned potential PET-MAD-S 1.6 (with VASP's single points, to correct its pressure), 6 runs (98 to 103 atoms): 5,659 to 6,698 s each on 4 vCPUs (AMD EPYC, Intel Xeon).", "r²SCAN+rVV10 relaxation in VASP, 6 runs (98 to 103 atoms): 220 to 549 s each on 16 vCPUs (AMD EPYC).", "r²SCAN response to a field in VASP, 4 runs (98 to 101 atoms): 877 to 1,138 s each on 16 vCPUs (AMD EPYC, Intel Xeon).", "r²SCAN+rVV10 force constants in VASP, 4 runs (98 to 101 atoms): 422 to 2,281 s each on 16 vCPUs (AMD EPYC).", "r²SCAN+rVV10 elastic constants in VASP, 6 runs (98 to 103 atoms): 563 to 866 s each on 16 vCPUs (AMD EPYC, Intel Xeon).", "HSE06 levels in VASP, 4 runs (98 to 101 atoms): 125 to 178 s each on 16 vCPUs (AMD EPYC).", "r²SCAN optical spectrum in VASP, 4 runs (98 to 101 atoms): 380 to 1,141 s each on 16 vCPUs (AMD EPYC)."]}